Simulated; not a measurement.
{"formula": "RbNaPuS3", "space_group": "P2_1/m", "property": "relaxed structure and formation energy", "method": {"name": "r²SCAN+rVV10", "program": "dft", "known_error": "On compounds of Pa to Cm in our tests, with or without rVV10, it missed over 50 measured formation enthalpies by 0.07 to 0.08 eV per atom and 147 volumes by 2.2% on average."}, "notes": ["A learned potential took the relaxation's first steps, and DFT finished it. No distortion of lower symmetry was looked for, except any that an order of spins or orbitals brings, so the crystal may be unstable against one.", "The values with spin–orbit coupling rest on a further run, with no atom moved and the spins started along c. All the others leave it out. With Pa to Cm we haven't tested the coupling's effect on the formation energy against measurement, and it can differ much between functionals and between programs.", "The hull is built from a list of measured and predicted phases of these elements, in the same method. Most of those were relaxed by a learned potential and then loosely by DFT, which in a few left the potential's cell as it was.", "In our tests the cohesive energies of Th to Cm missed by up to 1 eV per atom.", "The density takes Pu's mass number as 244.", "A label such as S1 counts that element's sites, in the structure's order.", "Our list of phases has no other structure of this formula, so none was compared.", "A partly filled 5f shell has several states in r²SCAN, and a calculation can end in one that is up to 0.1 eV per atom above the lowest, with another gap and another ranking of the magnetic orders.", "The moments on plutonium are the spins alone, without the orbital moment, which opposes the spin and is usually as large or larger. The real moments on plutonium, and their order, may be quite different, or they may vanish.", "Plutonium has no stable isotope, so this crystal is radioactive.", "r²SCAN+rVV10 can choose the wrong magnetic order, or give one to a crystal that really has none."], "caution": "Some of these results are doubtful; see the notes after them.", "values": {"formation_energy_eV_per_atom": -1.636, "energy_above_hull_meV_per_atom": 51, "cohesive_energy_eV_per_atom": 4.12, "band_gap_eV": 0.58, "gap_is_direct": false, "least_direct_gap_eV": 0.71, "density_g_per_cm3": 4.59, "volume_Å3_per_atom": 27.03, "magnetic_order": "ferromagnetic", "kind_of_order_is_decided_in_this_method": false, "net_moment_μB_per_formula_unit": 4.0, "formation_energy_with_spin_orbit_eV_per_atom": -1.651, "band_gap_with_spin_orbit_eV": 0.51, "dimensions_of_bonding": 3, "is_polar": false, "nearest_neighbours_Å": {"Pu–S": 2.55, "Na–S": 2.79, "Rb–S": 3.19}, "neighbours": {"Rb": "6 S (2 at 3.19, 1 at 3.23 and 3 at 3.41 Å)", "Na": "5 S (2 at 2.79, 1 at 2.85 and 2 at 2.99 Å) [NaS₅ square pyramid]", "Pu": "6 S at 2.55 to 2.79 Å [PuS₆ octahedron, angles 82 to 98°]", "S1": "1 Pu at 2.55 Å, 2 Na at 2.79 Å and 2 Rb at 3.19 Å", "S2": "2 Pu at 2.71 Å, 3 Na (1 at 2.85 and 2 at 2.99 Å) and 1 Rb at 3.23 Å", "S3": "3 Pu (2 at 2.77 and 1 at 2.79 Å) and 3 Rb at 3.41 Å"}, "shortest_distances_of_other_pairs_Å": {"Na–Pu": 3.88, "Na–Na": 3.93}, "lowest_mixture_of_other_formulas": [{"formula": "Na2PuS3", "space_group": "C2/m", "share_of_atoms": 0.5, "formation_energy_eV_per_atom": -1.682, "structure_is_by_analogy": true}, {"formula": "Rb2PuS3", "space_group": "C2/m", "share_of_atoms": 0.5, "formation_energy_eV_per_atom": -1.693, "structure_is_from": "Alexandria"}], "energy_above_that_mixture_meV_per_atom": 51}, "structure": {"cell": {"a": 8.057, "b": 4.099, "c": 9.822, "beta": 89.83}, "sites": [["Rb", "2e", 0.0643, 0.25, 0.3272], ["Na", "2e", 0.7078, 0.25, 0.0073], ["Pu", "2e", 0.4316, 0.25, 0.6775], ["S", "2e", 0.1731, 0.25, 0.8273], ["S", "2e", 0.4263, 0.25, 0.1841], ["S", "2e", 0.6877, 0.25, 0.4854]], "relaxed_in": "r²SCAN+rVV10", "before_relaxation": {"source": "a calculated one from the Alexandria database", "space_group": "P2_1/m", "cell": {"a": 8.302, "b": 4.089, "c": 10.034, "beta": 92.66}, "sites": [["Rb", "2e", 0.0603, 0.25, 0.3206], ["Na", "2e", 0.6855, 0.25, 0.0177], ["Pu", "2e", 0.4426, 0.25, 0.6703], ["S", "2e", 0.1968, 0.25, 0.8152], ["S", "2e", 0.416, 0.25, 0.1894], ["S", "2e", 0.6806, 0.25, 0.489]]}}, "notes_on_the_results": {"notes": ["Through its 5 S, Na shares edges with 4 Na and 3 Pu, and corners with 2 Pu. Through its 6 S, Pu shares edges with 3 Na and 4 Pu, and corners with 2 Na. That count leaves out Rb.", "The formation energy is relative to bcc Rb, bcc Na, distorted δ-Pu (not its usual form, antiferromagnetic in r²SCAN+rVV10, unlike the real metal) and orthorhombic S₈.", "The magnetic order is undecided, since the lowest states are too close to rank with confidence.", "The band gap is indirect, from the zone-boundary point k = (0, 0, 0.5) to the zone-boundary point k = (0.5, 0.5, 0.5). Both edges of the gap belong to the majority spin. The least direct gap within one spin lies at the zone-boundary point k = (0, 0, 0.5). r²SCAN puts the filled 5f levels of plutonium too high and the empty ones too low, so the real gap may be much wider than r²SCAN's. Here k is in the reciprocal axes of the conventional cell.", "Spin–orbit coupling changes the gap by at most a third, and on average narrows the direct gaps by under a third of the least one, so the bands are taken not to be inverted by it."]}, "run_times": {"relaxation_and_ground_state": ["The learned potential PET-OMat, first guess at the structure, which DFT may not use (12 atoms): 11 s on 4 vCPUs (AMD EPYC).", "r²SCAN+rVV10 single point (12 atoms, 36 k-points, spin-polarised): 2.8 min on 4 vCPUs (Intel Xeon).", "r²SCAN+rVV10 single point, 18 runs (spin-polarised): from 16 s (12 atoms, 72 k-points, light settings) to 18 min (48 atoms, 48 k-points) on 16 vCPUs (Intel Xeon), summing to 35 min.", "r²SCAN+rVV10 relaxation (12 atoms, 60 k-points, spin-polarised, 9 steps): 2.5 min on 16 vCPUs (Intel Xeon).", "r²SCAN+rVV10 single point with band energies, 4 runs (12 atoms, spin-polarised): from 53 s (36 k-points, bands at 18 k-points) to 2.2 min (192 k-points, bands at 127 k-points) on 16 vCPUs (Intel Xeon), summing to 5.5 min.", "r²SCAN+rVV10+SOC single point with band energies, 2 runs (12 atoms, 36 k-points): 2.0 min (bands at 18 k-points) and 9.6 min (with a search for the band edges over many further k-points) on 16 vCPUs (Intel Xeon).", "Together these used 15 vCPU-hours."]}}